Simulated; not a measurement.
{"formula": "CuNi2Fe3(PO4)6", "space_group": "R3", "property": "orbital make-up of the electronic states", "method": {"name": "r²SCAN+U (U = 3 eV on Cu, 2.4 eV on Ni and 2.5 eV on Fe), with Löwdin's projections of the states", "program": "our DFT code", "known_error": "In our tests on eleven compounds of Cr to Ni, VASP's U, which acts on other orbitals than our DFT code's, gave the d states 1 to 9 points more of the valence edge, in one made the lowest empty state another band's, and moved the d states' centre up by up to 0.4 eV and the anion's p down by up to 0.6 in the five where those were compared, while another choice of orbitals often changes a share by 10 to 60% of itself."}, "notes": ["Our DFT code projects the states on free atoms' orbitals, made orthogonal by Löwdin's method, and our own script averages over energy, so counts and shares are approximate.", "A shell's centre is the mean energy of the middle 80% of its filled states, over all its element's atoms, and its marks are the means around their 10% and 90% points. Its count includes its share of the bonds, so a formally empty shell has one too.", "What a shell has below the lowest energy that is counted, as in the 2s bands of N, O and F, is left out, so its count can be short.", "Energies are from the Fermi level, and states are counted down to −12 eV. A shell may have gaps between its marks, so its centre is a mean and needn't be a level. Weight in a distant band can pull a mark far out, and the centre too.", "The U lowers the filled states of the shell that it acts on and raises the empty ones, so these figures depend on its size.", "Densities of states are of both spins, and are converged to about 5%, except beside narrow peaks and in dips. Those at the Fermi level are averaged over about 0.1 eV, so beside a steep edge they take in its tail.", "The rest of the states lies in shells that aren't named, such as most elements' outer s, or in no orbital, as between the atoms. Most metals' empty p shells aren't projected on, so their neighbours' counts and shares take in part of that weight.", "The remaining notes are on the crystal's structure and ground state.", "r²SCAN+U can choose the wrong magnetic order, or give one to a crystal that really has none."], "caution": "The crystal's structure or ground state is in some doubt; see the notes after the results.", "values": {"filled_shells": {"Cu 3d": {"electrons_per_atom": 8.9, "centre_eV": -4.92, "lower_mark_eV": -7.1, "upper_mark_eV": -2.3}, "Ni 3d": {"electrons_per_atom": 8.1, "centre_eV": -2.82, "lower_mark_eV": -5.4, "upper_mark_eV": -1.4}, "Fe 3d": {"electrons_per_atom": 5.6, "centre_eV": -5.78, "lower_mark_eV": -7.9, "upper_mark_eV": -1.9}, "P 3p": {"electrons_per_atom": 1.0, "centre_eV": -5.13, "lower_mark_eV": -7.2, "upper_mark_eV": -2.4}, "O 2p": {"electrons_per_atom": 5.1, "centre_eV": -3.0, "lower_mark_eV": -7.0, "upper_mark_eV": -0.5}}, "states_at_the_fermi_level_per_eV_per_atom": 0.37, "mean_states_per_eV_per_atom_in_ranges_from_the_fermi_level": {"−1.5 to 0 eV": 0.76, "−0.3 to 0 eV": 0.57, "0 to 0.3 eV": 0.18, "0 to 1.5 eV": 0.072}, "shares_at_the_fermi_level_percent": {"O 2p": 89, "Fe 3d": 6, "Ni 3d": 2, "Cu 3d": 1, "the rest": 2}, "states_at_the_fermi_level_per_eV_per_atom_of_its_element": {"Cu 3d": 0.12, "Ni 3d": 0.1, "Fe 3d": 0.27, "P 3p": 0.007, "O 2p": 0.5}}, "structure": {"cell": {"a": 8.515, "c": 20.308}, "sites": [["Cu", "3a", 0, 0, 0.0035], ["Ni", "3a", 0, 0, 0.1444], ["Ni", "3a", 0, 0, 0.6446], ["Fe", "3a", 0, 0, 0.2878], ["Fe", "3a", 0, 0, 0.5002], ["Fe", "3a", 0, 0, 0.7883], ["P", "9b", 0.0369, 0.6674, 0.0604], ["P", "9b", 0.0391, 0.3719, 0.562], ["O", "9b", 0.0063, 0.2023, 0.9583], ["O", "9b", 0.0101, 0.8083, 0.4556], ["O", "9b", 0.0176, 0.1809, 0.5705], ["O", "9b", 0.0199, 0.8384, 0.0706], ["O", "9b", 0.138, 0.6712, 0.9984], ["O", "9b", 0.1433, 0.4661, 0.5001], ["O", "9b", 0.1663, 0.6781, 0.385], ["O", "9b", 0.1676, 0.4847, 0.8853]], "relaxed_in": "r²SCAN+U (U = 3 eV on Cu, 2.4 eV on Ni and 2.5 eV on Fe)", "starting_structure": "a calculated one from the Alexandria database"}, "ground_state": {"method": "r²SCAN+U", "program": "our DFT code", "energy_above_hull_meV_per_atom": 102, "magnetic_order": "ferrimagnetic"}, "notes_on_the_results": {"notes": ["Within 1.5 eV of the Fermi level the density of states, per eV and atom and averaged over about 0.1 eV, is highest (1.12) at −0.50 eV. It stays above half of that from −0.88 to −0.12 eV. Unaveraged, it is under 0.002, as in a gap or a very light band, from about +0.21 to +1.11 eV.", "The remaining notes are on the crystal's structure and ground state.", "The electrons with a U may settle in several states, and this is the lowest that a search found in this cell.", "The ground state's Fermi level lies about 0.2 eV below a gap of about 1.0 eV, with 2 holes between them for every 36 atoms.", "The crystal comes out as a metal with its U, which suits insulators: a U favours moments, and an order of charges or orbitals that would open a gap can be missed."]}, "run_times": {"this_property": ["Our DFT code, r²SCAN+U single point with density of states (36 atoms, 5×5×5 k-mesh, 10×10×10 k-mesh for the density of states, spin-polarised): 14 min on 16 vCPUs (AMD EPYC)."]}}